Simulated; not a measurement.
{"formula": "ZnCr2Te4", "space_group": "Fd-3m", "property": "relaxed structure and formation energy", "method": {"name": "r²SCAN+rVV10", "program": "dft", "known_error": "On compounds with a large volume per atom in our tests, it missed measured formation enthalpies by 0.06 eV per atom and volumes by 1.7% on average. Its competing phases and elements may have used any of our builds. Put on one zero, their energies agreed within 0.13 meV per atom in nine of ten, but about one magnetic run in fifty ended in another state."}, "notes": ["A learned potential took the relaxation's first steps, and DFT finished it. No distortion of lower symmetry was looked for, except any that an order of spins or orbitals brings, so the crystal may be unstable against one.", "The hull is built from a list of measured and predicted phases of these elements, in the same method. Most of those were relaxed by a learned potential and then loosely by DFT, which in a few left the potential's cell as it was.", "In our tests the cohesive energies of 22 transition metals missed by 0.4 eV per atom on average, and a compound carries its elements' errors in proportion.", "The formation energy is relative to hcp Zn, antiferromagnetic bcc Cr and trigonal Te.", "Our list of phases has no other structure of this formula, so none was compared.", "r²SCAN+rVV10 can give a metal moments that are too large, or that the real one lacks, and can choose the wrong order."], "caution": "Some of these results are doubtful; see the notes after them.", "values": {"formation_energy_eV_per_atom": -0.48, "energy_above_hull_meV_per_atom": 0, "cohesive_energy_eV_per_atom": 3.22, "band_gap_eV": 0.0, "states_at_fermi_level_per_eV_per_atom": 0.02, "unenhanced_sommerfeld_coefficient_mJ_per_K2_per_mol_of_atoms": 0.06, "density_g_per_cm3": 6.19, "volume_Å3_per_atom": 26.06, "magnetic_order": "ferromagnetic", "kind_of_order_is_decided_in_this_method": true, "net_moment_μB_per_formula_unit": 6.0, "formation_energy_with_spin_orbit_eV_per_atom": -0.472, "band_gap_with_spin_orbit_eV": 0.0, "states_at_fermi_level_with_spin_orbit_per_eV_per_atom": null, "dimensions_of_bonding": 3, "is_polar": false, "nearest_neighbours_Å": {"Zn–Te": 2.64, "Cr–Te": 2.74}, "neighbours": {"Zn": "4 Te at 2.64 Å [ZnTe₄ tetrahedron]", "Cr": "6 Te at 2.74 Å [CrTe₆ octahedron, angles 86 to 94°]", "Te": "1 Zn at 2.64 Å and 3 Cr at 2.74 Å"}, "lowest_mixture_of_other_formulas": [{"formula": "Cr2Te3", "space_group": "P-31c", "share_of_atoms": 0.714, "formation_energy_eV_per_atom": -0.454, "structure_is_from": "the Materials Project"}, {"formula": "ZnTe", "space_group": "F-43m", "share_of_atoms": 0.286, "formation_energy_eV_per_atom": -0.534, "structure_is_from": "the Materials Project"}], "energy_above_that_mixture_meV_per_atom": -3}, "structure": {"origin_choice": 2, "cell": {"a": 11.343}, "sites": [["Zn", "8a", 0.125, 0.125, 0.125], ["Cr", "16d", 0.5, 0.5, 0.5], ["Te", "32e", 0.2592, 0.2592, 0.2592]], "relaxed_in": "r²SCAN+rVV10", "before_relaxation": {"source": "a calculated one, made by putting other elements into a structure from the Materials Project or the Crystallography Open Database and relaxing it with the learned potential PET-OMat", "space_group": "Fd-3m", "origin_choice": 2, "cell": {"a": 11.437}, "sites": [["Zn", "8a", 0.125, 0.125, 0.125], ["Cr", "16d", 0.5, 0.5, 0.5], ["Te", "32e", 0.2605, 0.2605, 0.2605]]}}, "notes_on_the_results": {"notes": ["The values with spin–orbit coupling rest on a further run, with no atom moved and the spins started along c. All the others leave it out. The states vary steeply with energy near the Fermi level, so their average can be far from the density at that level itself.", "The states at the Fermi level are averaged over about 0.1 eV. Its bands overlap so little that this average may be what gives it most of them, so they and the Sommerfeld coefficient are only rough.", "Through its 4 Te, Zn shares corners with 12 Cr. Through its 6 Te, Cr shares edges with 6 Cr, and corners with 6 Zn.", "The relaxed crystal is itself among the listed phases, one built by analogy with a form of ZnMn₂Te₄.", "It has no gap, as the valence and conduction bands overlap, by at least 0.13 eV.", "With spin–orbit coupling it has no gap, as the valence and conduction bands, of both spins together, overlap by at least 0.12 eV. Without it there is none, as they touch.", "Its bands, in r²SCAN+rVV10, touch or overlap only slightly, and that functional can close a real gap."]}, "run_times": {"relaxation_and_ground_state": ["The learned potential PET-OMat, first guess at the structure, which DFT may not use (14 atoms): 8 s on 4 vCPUs (AMD EPYC).", "r²SCAN+rVV10 single point, 3 runs (14 atoms, spin-polarised): from 14 s (3×3×3 k-mesh) to 17 s (128 k-points, light settings) on 4 vCPUs (AMD EPYC), summing to 45 s.", "r²SCAN+rVV10 single point, 6 runs (spin-polarised): from 11 s (14 atoms, 6×6×6 k-mesh) to 36 s (28 atoms, 108 k-points) on 16 vCPUs (AMD EPYC), summing to 1.9 min.", "r²SCAN+rVV10 relaxation, 2 runs (spin-polarised, 4 steps): 13 s (14 atoms, 5×5×5 k-mesh) and 35 s (28 atoms, 32 k-points) on 16 vCPUs (AMD EPYC).", "r²SCAN+rVV10 single point with band energies, 5 runs (14 atoms, 6×6×6 k-mesh, spin-polarised): from 11 s (bands at 2 k-points) to 36 s (bands at 96 k-points) on 16 vCPUs (AMD EPYC), summing to 89 s.", "r²SCAN+rVV10 single point with density of states (14 atoms, 4×4×4 k-mesh, 8×8×8 k-mesh for the density of states, spin-polarised): 13 s on 16 vCPUs (AMD EPYC).", "r²SCAN+rVV10+SOC single point with density of states (14 atoms, 4×4×4 k-mesh, 8×8×8 k-mesh for the density of states): 4.0 min on 16 vCPUs (AMD EPYC).", "r²SCAN+rVV10+SOC single point with band energies (14 atoms, 4×4×4 k-mesh, bands at 11 k-points): 2.4 min on 16 vCPUs (AMD EPYC).", "Together these used 3.0 vCPU-hours."]}}